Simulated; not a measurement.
{"formula": "BeSiAs2", "space_group": "I-42d", "property": "electronic permittivity and Born charges", "method": {"name": "HSE06 perturbation theory, with the ions held, on the structure from r²SCAN", "program": "dft", "known_error": "In our tests of HSE06 on 19 crystals without moments, the electronic permittivity was typically 2% from the measured one, and at worst 35% too low."}, "notes": ["The indices and the reflectance, at normal incidence, hold well below the gap and above the vibrations, and the polarisability is by Clausius and Mossotti's relation. A single permittivity is a mean over directions, and the single index and the reflectance follow from the mean electronic permittivity. The principal indices are listed lowest first, and the birefringence is their spread.", "Tensors have x along a and y in the plane of a and b, and a Born tensor is that of the atom at its site's listed position, with a row for each direction of the field.", "The structure's stability wasn't tested in HSE06.", "The remaining notes are on the crystal's structure and ground state.", "The gap in r²SCAN is typically 20 to 30% too narrow, by our tests."], "caution": "Some of these results are doubtful; see the notes after them.", "values": {"electronic_permittivity": 9.31, "refractive_index": 3.05, "principal_refractive_indices": [3.046, 3.046, 3.06], "birefringence": 0.014, "reflectance_below_the_gap": 0.256, "electronic_polarisability_Å3_per_formula_unit": 13.3, "electronic_permittivity_tensor": [[9.28, 0, 0], [0, 9.28, 0], [0, 0, 9.37]], "born_charges_e": [{"site": "Be", "mean": 1.05, "tensor": [[1.07, 0.23, 0], [-0.23, 1.07, 0], [0, 0, 1.0]]}, {"site": "Si", "mean": 1.66, "tensor": [[1.6, -0.3, 0], [0.3, 1.6, 0], [0, 0, 1.79]]}, {"site": "As", "mean": -1.35, "tensor": [[-1.25, 0, 0], [0, -1.42, -0.18], [0, -0.31, -1.4]]}]}, "structure": {"cell": {"a": 5.334, "c": 10.645}, "sites": [["Be", "4a", 0, 0, 0], ["Si", "4b", 0, 0, 0.5], ["As", "8d", 0.2331, 0.25, 0.125]], "relaxed_in": "r²SCAN", "starting_structure": "a calculated one from the Materials Project"}, "ground_state": {"method": "r²SCAN", "program": "dft", "energy_above_hull_meV_per_atom": 0, "magnetic_order": "none"}, "notes_on_the_results": {"notes": ["The field's k-mesh was a little too coarse. So HSE06's response is corrected by two thirds of the change that r²SCAN shows from that mesh to a converged one, since HSE06's electronic permittivity changed by about that share in our tests. Uncorrected, the mean electronic permittivity is 9.02.", "Where the gap without exact exchange is narrow or closed, as it is here, HSE06's electronic permittivity can be far off."]}, "run_times": {"this_property": ["HSE06 single point (8 atoms, 75 k-points): 31 s on 16 vCPUs (AMD EPYC).", "HSE06 DFPT permittivity and Born charges with their ground state (8 atoms, 75 k-points): 4.8 min on 16 vCPUs (AMD EPYC).", "r²SCAN DFPT permittivity and Born charges with their ground state (8 atoms, 75 k-points): 48 s on 4 vCPUs (AMD EPYC).", "r²SCAN DFPT permittivity and Born charges with their ground state (8 atoms, 147 k-points, 960-point k-mesh for the field's response in a reduced basis): 2.1 min on 16 vCPUs (AMD EPYC).", "Together these used 2.0 vCPU-hours."]}}